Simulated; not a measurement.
{"formula": "TiO(SO4)", "space_group": "C2/c", "property": "effective masses", "method": {"name": "r²SCAN without spin–orbit coupling or phonons, as the bare bands' conductivity masses, averaged over each edge's carriers at 300 K", "program": "The DFT code and BoltzTraP2 26.3.1"}, "notes": ["A carrier's mass is the harmonic mean over directions.", "The distance to the next band is the least at one k-point, among the states within 0.1 eV of the edge.", "Values are capped at 50 mₑ. A heavier mass is only rough, and the interpolation's noise can make it far too light.", "Coordinates of k are in the reciprocal axes of the conventional cell.", "The remaining notes are on the crystal's structure and ground state.", "In a wide-gap oxide of Ti, V, Nb, Ta, Mo or W, the gap in r²SCAN is typically 0 to 15% below the measured edge of absorption, by our tests."], "caution": "Some of these results are doubtful; see the notes after them.", "values": {"electron_mass_mₑ": 3.9, "electron_masses_by_direction_mₑ": {"at 2° from the normal to the bc plane": 1.4, "at 2° from c": 22, "along b": "over 50"}, "electron_density_of_states_mass_mₑ": 6.9, "effective_density_of_conduction_states_at_300_K_per_cm3": 4.5e+20, "conduction_bottom_at": "zone-boundary point k = (0, 1, 0)", "distance_to_the_next_conduction_band_eV": 0.0, "hole_mass_mₑ": 6.2, "hole_masses_by_direction_mₑ": {"along b": 4.5, "at 28° from [10−1]": 4.6, "at 5° from [101]": 22}, "hole_density_of_states_mass_mₑ": 9.2, "effective_density_of_valence_states_at_300_K_per_cm3": 7.1e+20, "valence_top_at": "near k = (0.09, 1, 0.31)", "distance_to_the_next_valence_band_eV": 0.0}, "structure": {"cell": {"a": 5.145, "b": 13.783, "c": 9.489, "beta": 89.94}, "sites": [["Ti", "4c", 0.25, 0.25, 0], ["Ti", "4e", 0, 0.0887, 0.25], ["S", "8f", 0.2499, 0.3919, 0.4331], ["O", "8f", 0.0092, 0.3481, 0.0851], ["O", "8f", 0.0515, 0.1851, 0.5912], ["O", "8f", 0.201, 0.1709, 0.1566], ["O", "8f", 0.2219, 0.0313, 0.6698], ["O", "8f", 0.2268, 0.0699, 0.4216]], "relaxed_in": "r²SCAN", "starting_structure": "a calculated one from the Materials Project"}, "ground_state": {"method": "r²SCAN", "program": "dft", "energy_above_hull_meV_per_atom": 0, "magnetic_order": "none"}, "notes_on_the_results": {"notes": ["Electrons, whose edge lies at the zone-boundary point k = (0, 1, 0): 1.41 mₑ at 2° from the normal to the bc plane, 22.3 at 2° from c and 67 along b, with a harmonic mean of 3.90. Their density-of-states mass, with all bands and valleys, is 6.86 mₑ. At the edge's own wavevector, the next band lies 0.05 eV higher. Among the states within 0.1 eV of the edge, that vertical distance falls to zero.", "HSE06 puts the valence top at zone-boundary point k = (0, 1, 0), so the holes' masses may differ from these."], "on_the_method": {"known_error": "We have no test on bands as narrow as its electrons' and holes', whose masses depend strongly on the functional, and whose real carriers often hop as small polarons."}}, "run_times": {"this_property": ["r²SCAN single point with band energies, 5 runs (28 atoms, 45 k-points): from 12 s (bands at 56 k-points) to 27 s (bands at 320 k-points) on 16 vCPUs (AMD EPYC), summing to 1.8 min.", "r²SCAN single point with band energies (28 atoms, 45 k-points, bands at 1 k-point): 8 s on 4 vCPUs (AMD EPYC).", "BoltzTraP2, band interpolation and Boltzmann transport (28 atoms, 12 bands, 568 irreducible k-points): 5 s on 4 vCPUs (AMD EPYC).", "Together these used 30 vCPU-minutes."]}}